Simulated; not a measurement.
{"material": "amorphous La₀.₉Lu₀.₁O₀.₉₁N₀.₃₉ on GaP", "family": "amorphous insulators on silicon, germanium and other cubic channels", "design": {"channel": "GaP", "host": "La", "guest": "Lu", "share": 0.1, "nitrogen": 0.3}, "what": "one periodic stack of amorphous La₀.₉Lu₀.₁O₀.₉₁N₀.₃₉ and GaP(001), with two interfaces", "formula": "Ga48La43Lu5N22O51P40", "method": "A stack is periodic, with two abrupt interfaces on GaP(001), and has no native oxide, interlayer, hydrogen or fixed charge. Both of the channel's faces end in Ga. The insulator has just enough extra anions to take the electrons of the faces' cut bonds. The insulator was melted and quenched between the faces by the learned potential PET-MAD, with every mass set to 25 u, under restraints that keep the channel whole, its back bonds free of anions, the anions apart and the film unpolarised. Then r²SCAN relaxed it for up to about eight steps at one k-point, with the channel's inner planes held, and lined up the two sides by the potentials at their atoms. The insulator's edges are medians over 6 cells of the glass alone, which PET-MAD quenched and r²SCAN relaxed. They are from PBE0 with 1/ε∞ of exact exchange, in one snapshot of PET-MAD's zero-point and 300 K vibrations. The channel's edges are HSE06's at r²SCAN's lattice, with the valence edge raised as spin–orbit coupling raises r²SCAN's. The code is our DFT code, but for the channel's lattice and spin–orbit shift and the glass's ε∞, which are VASP's.", "check_against_measurements": {"summary": "This method failed its check, against internal photoemission from one group on 12 channels and photoemission from seven groups on silicon. Between channels, a change in the insulator's conduction edge over the channel's valence edge was 0.68 eV off (root mean square), where 0.5 was allowed and predicting no change gives 0.70. A change of insulator was 0.69 eV off for electrons, against 0.64, and 0.87 for holes, against 0.92. Without silica, both were about twice as far off as predicting no change. Against internal photoemission, the conduction edges of insulators other than silica lay 0.5 eV too low on silicon, on average, and 0.5 eV too high on germanium. Barriers for holes were 0.7 eV too high on average, and Al₂O₃'s and HfO₂'s on silicon 0.9 to 2.3 eV too high. Nine of the alloy channels weren't compared, SiGe among them. The channel's gap, which the barrier for electrons subtracts, is unchecked, as are the density, the permittivity and the bonds.", "properties": {}}, "caveats": ["The potential feels no long-range field, and it sets where the ions near the interface end up, and so the interface's dipole. Melting eight pairs again in r²SCAN moved their mean barriers by up to 0.7 eV, and the standard errors leave that out.", "A stack has a gap if r²SCAN gives it over 0.3 eV at its one k-point. The others are averaged in, and the mean is unsound if they are the majority.", "By our own rule, a cell is partly crystallised if its cations' strongest Bragg peak is over half a perfect crystal's. Glassy ones have 0.15 to 0.4 of it, and some lie between.", "The hybrid's gaps of these glasses can miss those of real films by about 2 eV either way. Silica's is 9.9 eV against a measured 8.9 (Afanas'ev and Stesmans, 2000)."], "this_stack": {"electron_barrier_ev": 0.712, "hole_barrier_ev": 0.176, "r2scan_gap_at_one_k_point_ev": 0.887}, "mean_of_all_stacks": {"electron_barrier_ev": 0.329, "hole_barrier_ev": 0.557, "percent_with_a_gap": 100.0}, "partly_crystallised": false, "strongest_bragg_peak_of_the_cations": 0.267, "mean_atom_of_the_channel_faces": {"bonds_to_insulator_anions": 1.688, "bonds_to_insulator_cations": 0.062, "bonds_along_the_face": 0.125, "share_with_under_four_bonds": 0.188}, "largest_force_left_ev_angstrom": 0.046, "quench_ps": 13.8, "structure_from_learned_potential": {"lattice_angstrom": [[10.9, 0.0, 0.0], [0.0, 10.9, 0.0], [0.0, 0.0, 34.51]], "sites_fractional": [["Ga", 0.0263, 0.0193, 0.4019], ["Ga", 0.2313, 0.2527, 0.3975], ["Ga", 0.9649, 0.4692, 0.3882], ["Ga", 0.2859, 0.7879, 0.3839], ["Ga", 0.4862, 0.9754, 0.393], ["Ga", 0.7878, 0.289, 0.3821], ["Ga", 0.4453, 0.4639, 0.4058], ["Ga", 0.8089, 0.8036, 0.4034], ["P", 0.1231, 0.3773, 0.3546], ["P", 0.3706, 0.1247, 0.3568], ["P", 0.1242, 0.8837, 0.3545], ["P", 0.3768, 0.6155, 0.3577], ["P", 0.6107, 0.3788, 0.3598], ["P", 0.8826, 0.1209, 0.3561], ["P", 0.6386, 0.8707, 0.3588], ["P", 0.8742, 0.6371, 0.3595], ["Ga", 0.0004, 0.2481, 0.3148], ["Ga", 0.2527, 0.0038, 0.3151], ["Ga", 0.0019, 0.7509, 0.3164], ["Ga", 0.2504, 0.5029, 0.3153], ["Ga", 0.4985, 0.2473, 0.3172], ["Ga", 0.749, 0.0008, 0.3164], ["Ga", 0.5073, 0.7481, 0.3176], ["Ga", 0.7455, 0.5036, 0.3182], ["P", 0.125, 0.125, 0.2764], ["P", 0.375, 0.375, 0.2764], ["P", 0.125, 0.625, 0.2764], ["P", 0.375, 0.875, 0.2764], ["P", 0.625, 0.125, 0.2764], ["P", 0.875, 0.375, 0.2764], ["P", 0.625, 0.625, 0.2764], ["P", 0.875, 0.875, 0.2764], ["Ga", 0.0, 0.0, 0.2369], ["Ga", 0.25, 0.25, 0.2369], ["Ga", 0.0, 0.5, 0.2369], ["Ga", 0.25, 0.75, 0.2369], ["Ga", 0.5, 0.0, 0.2369], ["Ga", 0.75, 0.25, 0.2369], ["Ga", 0.5, 0.5, 0.2369], ["Ga", 0.75, 0.75, 0.2369], ["P", 0.125, 0.375, 0.1974], ["P", 0.375, 0.125, 0.1974], ["P", 0.125, 0.875, 0.1974], ["P", 0.375, 0.625, 0.1974], ["P", 0.625, 0.375, 0.1974], ["P", 0.875, 0.125, 0.1974], ["P", 0.625, 0.875, 0.1974], ["P", 0.875, 0.625, 0.1974], ["Ga", 0.0, 0.25, 0.1579], ["Ga", 0.25, 0.0, 0.1579], ["Ga", 0.0, 0.75, 0.1579], ["Ga", 0.25, 0.5, 0.1579], ["Ga", 0.5, 0.25, 0.1579], ["Ga", 0.75, 0.0, 0.1579], ["Ga", 0.5, 0.75, 0.1579], ["Ga", 0.75, 0.5, 0.1579], ["P", 0.125, 0.125, 0.1184], ["P", 0.375, 0.375, 0.1184], ["P", 0.125, 0.625, 0.1184], ["P", 0.375, 0.875, 0.1184], ["P", 0.625, 0.125, 0.1184], ["P", 0.875, 0.375, 0.1184], ["P", 0.625, 0.625, 0.1184], ["P", 0.875, 0.875, 0.1184], ["Ga", 0.0063, 0.9923, 0.0778], ["Ga", 0.2546, 0.246, 0.0801], ["Ga", 0.9969, 0.5028, 0.0802], ["Ga", 0.2503, 0.7478, 0.0769], ["Ga", 0.5017, 0.0006, 0.0791], ["Ga", 0.749, 0.2518, 0.0781], ["Ga", 0.4932, 0.5016, 0.0783], ["Ga", 0.7518, 0.753, 0.0794], ["P", 0.1326, 0.3816, 0.0426], ["P", 0.3721, 0.1199, 0.0388], ["P", 0.1262, 0.8693, 0.0345], ["P", 0.3686, 0.6171, 0.0356], ["P", 0.6214, 0.3805, 0.0366], ["P", 0.8744, 0.1159, 0.0379], ["P", 0.629, 0.8775, 0.0397], ["P", 0.8812, 0.6315, 0.0387], ["Ga", 0.0095, 0.2509, 0.0112], ["Ga", 0.2875, 0.963, 0.9972], ["Ga", 0.0172, 0.7285, 0.9914], ["Ga", 0.2097, 0.5168, 0.9946], ["Ga", 0.506, 0.2302, 0.0002], ["Ga", 0.7284, 0.0103, 0.996], ["Ga", 0.5002, 0.7559, 0.0003], ["Ga", 0.7072, 0.5606, 0.0102], ["La", 0.4378, 0.1372, 0.8139], ["La", 0.0135, 0.2375, 0.6562], ["O", 0.0939, 0.3103, 0.7621], ["N", 0.1691, 0.3369, 0.6245], ["O", 0.4923, 0.2027, 0.5028], ["N", 0.7042, 0.5742, 0.7166], ["O", 0.4653, 0.2726, 0.949], ["N", 0.8684, 0.3769, 0.4229], ["O", 0.7895, 0.5603, 0.8993], ["O", 0.3017, 0.468, 0.7151], ["N", 0.1316, 0.1357, 0.429], ["La", 0.2546, 0.2316, 0.9221], ["O", 0.7389, 0.848, 0.7618], ["La", 0.6818, 0.2538, 0.6458], ["N", 0.0905, 0.5978, 0.9655], ["N", 0.6229, 0.6516, 0.9739], ["La", 0.8821, 0.2062, 0.8445], ["O", 0.3135, 0.7109, 0.5032], ["O", 0.9857, 0.0184, 0.612], ["O", 0.0214, 0.7145, 0.6743], ["O", 0.4856, 0.311, 0.6718], ["O", 0.8023, 0.7568, 0.6126], ["La", 0.9918, 0.2499, 0.4765], ["O", 0.3698, 0.5468, 0.6306], ["O", 0.0243, 0.2536, 0.9591], ["La", 0.7102, 0.4244, 0.5626], ["O", 0.4494, 0.7285, 0.782], ["La", 0.3859, 0.9233, 0.9086], ["La", 0.0989, 0.9332, 0.8426], ["N", 0.6549, 0.0406, 0.6617], ["La", 0.1941, 0.0341, 0.5663], ["La", 0.9948, 0.7651, 0.5768], ["La", 0.1564, 0.5353, 0.6607], ["O", 0.0941, 0.5945, 0.5939], ["O", 0.3267, 0.8497, 0.687], ["La", 0.4524, 0.9525, 0.6435], ["O", 0.9332, 0.0294, 0.8047], ["O", 0.5516, 0.0535, 0.436], ["La", 0.6266, 0.1394, 0.9097], ["La", 0.7388, 0.9114, 0.8295], ["N", 0.572, 0.5925, 0.5417], ["N", 0.3926, 0.8528, 0.9724], ["O", 0.3017, 0.4274, 0.5496], ["O", 0.0572, 0.4881, 0.8792], ["O", 0.3982, 0.135, 0.8827], ["O", 0.4689, 0.0637, 0.7463], ["La", 0.3295, 0.8855, 0.7528], ["O", 0.6269, 0.1331, 0.9821], ["O", 0.9233, 0.4319, 0.5153], ["N", 0.962, 0.4334, 0.6792], ["O", 0.7782, 0.2956, 0.9013], ["La", 0.51, 0.7604, 0.469], ["N", 0.3508, 0.3386, 0.4305], ["La", 0.3552, 0.1164, 0.459], ["Lu", 0.4782, 0.7099, 0.8471], ["La", 0.8235, 0.5866, 0.6588], ["La", 0.5014, 0.5239, 0.6814], ["O", 0.6181, 0.8811, 0.513], ["N", 0.5016, 0.8385, 0.5915], ["Lu", 0.6653, 0.7613, 0.5627], ["La", 0.1236, 0.9048, 0.6666], ["O", 0.8918, 0.9418, 0.6928], ["O", 0.906, 0.8089, 0.8591], ["O", 0.3753, 0.3057, 0.7816], ["La", 0.9154, 0.6019, 0.8356], ["O", 0.1145, 0.8854, 0.7399], ["La", 0.0902, 0.4088, 0.563], ["N", 0.6736, 0.1248, 0.8407], ["O", 0.3769, 0.1018, 0.5972], ["N", 0.6742, 0.6351, 0.8234], ["N", 0.8256, 0.1346, 0.4995], ["N", 0.364, 0.874, 0.4232], ["O", 0.1997, 0.8505, 0.6016], ["O", 0.2993, 0.9876, 0.5095], ["O", 0.8616, 0.1996, 0.7231], ["O", 0.0668, 0.1937, 0.5392], ["La", 0.1825, 0.8445, 0.4774], ["O", 0.0437, 0.901, 0.5249], ["La", 0.4909, 0.4876, 0.9453], ["La", 0.7472, 0.7682, 0.9219], ["O", 0.2259, 0.0515, 0.954], ["La", 0.0531, 0.101, 0.7527], ["La", 0.929, 0.4372, 0.9292], ["O", 0.6622, 0.4729, 0.6318], ["La", 0.6669, 0.2125, 0.4625], ["N", 0.0184, 0.5844, 0.7741], ["La", 0.3602, 0.6822, 0.5742], ["La", 0.8311, 0.9049, 0.4915], ["La", 0.9956, 0.0256, 0.943], ["La", 0.7212, 0.0374, 0.7264], ["O", 0.5134, 0.557, 0.4457], ["N", 0.5815, 0.8555, 0.8803], ["N", 0.4527, 0.5397, 0.8827], ["La", 0.6545, 0.4498, 0.854], ["O", 0.9413, 0.8166, 0.9532], ["O", 0.7552, 0.9873, 0.5737], ["Lu", 0.8071, 0.9413, 0.6346], ["N", 0.0544, 0.0913, 0.8839], ["Lu", 0.892, 0.1233, 0.5627], ["Lu", 0.6342, 0.6842, 0.7651], ["La", 0.217, 0.6112, 0.9034], ["La", 0.3475, 0.2338, 0.7182], ["La", 0.3771, 0.3277, 0.6053], ["O", 0.8338, 0.3971, 0.817], ["O", 0.6627, 0.3934, 0.4955], ["La", 0.788, 0.5558, 0.4782], ["O", 0.8401, 0.7134, 0.5282], ["N", 0.2819, 0.7855, 0.8681], ["La", 0.9473, 0.762, 0.737], ["N", 0.9323, 0.899, 0.4288], ["O", 0.5943, 0.259, 0.5846], ["O", 0.2819, 0.4447, 0.9498], ["O", 0.7286, 0.7438, 0.4479], ["O", 0.2409, 0.0341, 0.7967], ["La", 0.2138, 0.4678, 0.7758], ["La", 0.8902, 0.4119, 0.7456], ["La", 0.5507, 0.0523, 0.5531], ["O", 0.8602, 0.272, 0.6009], ["O", 0.7702, 0.9913, 0.9432], ["O", 0.1732, 0.1158, 0.6943], ["La", 0.4453, 0.4388, 0.4994]]}, "structure_after_r2scan": {"lattice_angstrom": [[10.9, 0.0, 0.0], [0.0, 10.9, 0.0], [0.0, 0.0, 34.51]], "sites_fractional": [["Ga", 0.0261, 0.0182, 0.4011], ["Ga", 0.2319, 0.2502, 0.3958], ["Ga", 0.9634, 0.4673, 0.3872], ["Ga", 0.2907, 0.7914, 0.3843], ["Ga", 0.4905, 0.9787, 0.3931], ["Ga", 0.784, 0.2864, 0.3803], ["Ga", 0.442, 0.4639, 0.4056], ["Ga", 0.806, 0.8057, 0.4036], ["P", 0.1228, 0.377, 0.3538], ["P", 0.3722, 0.1242, 0.3559], ["P", 0.126, 0.8826, 0.3545], ["P", 0.3762, 0.6166, 0.3575], ["P", 0.6088, 0.38, 0.3588], ["P", 0.8824, 0.1202, 0.3552], ["P", 0.6394, 0.8718, 0.3583], ["P", 0.8746, 0.6382, 0.3594], ["Ga", 0.9999, 0.2483, 0.3146], ["Ga", 0.2534, 0.0036, 0.3151], ["Ga", 0.003, 0.7508, 0.3165], ["Ga", 0.2504, 0.5038, 0.3153], ["Ga", 0.4986, 0.2473, 0.3168], ["Ga", 0.749, 0.0008, 0.316], ["Ga", 0.5074, 0.7483, 0.318], ["Ga", 0.7458, 0.5045, 0.3185], ["P", 0.125, 0.125, 0.2764], ["P", 0.375, 0.375, 0.2764], ["P", 0.125, 0.625, 0.2764], ["P", 0.375, 0.875, 0.2764], ["P", 0.625, 0.125, 0.2764], ["P", 0.875, 0.375, 0.2764], ["P", 0.625, 0.625, 0.2764], ["P", 0.875, 0.875, 0.2764], ["Ga", 0.0, 0.0, 0.2369], ["Ga", 0.25, 0.25, 0.2369], ["Ga", 0.0, 0.5, 0.2369], ["Ga", 0.25, 0.75, 0.2369], ["Ga", 0.5, 0.0, 0.2369], ["Ga", 0.75, 0.25, 0.2369], ["Ga", 0.5, 0.5, 0.2369], ["Ga", 0.75, 0.75, 0.2369], ["P", 0.125, 0.375, 0.1974], ["P", 0.375, 0.125, 0.1974], ["P", 0.125, 0.875, 0.1974], ["P", 0.375, 0.625, 0.1974], ["P", 0.625, 0.375, 0.1974], ["P", 0.875, 0.125, 0.1974], ["P", 0.625, 0.875, 0.1974], ["P", 0.875, 0.625, 0.1974], ["Ga", 0.0, 0.25, 0.1579], ["Ga", 0.25, 0.0, 0.1579], ["Ga", 0.0, 0.75, 0.1579], ["Ga", 0.25, 0.5, 0.1579], ["Ga", 0.5, 0.25, 0.1579], ["Ga", 0.75, 0.0, 0.1579], ["Ga", 0.5, 0.75, 0.1579], ["Ga", 0.75, 0.5, 0.1579], ["P", 0.125, 0.125, 0.1184], ["P", 0.375, 0.375, 0.1184], ["P", 0.125, 0.625, 0.1184], ["P", 0.375, 0.875, 0.1184], ["P", 0.625, 0.125, 0.1184], ["P", 0.875, 0.375, 0.1184], ["P", 0.625, 0.625, 0.1184], ["P", 0.875, 0.875, 0.1184], ["Ga", 0.0057, 0.9928, 0.0777], ["Ga", 0.2541, 0.2458, 0.0799], ["Ga", 0.9957, 0.5032, 0.08], ["Ga", 0.249, 0.7485, 0.077], ["Ga", 0.5006, 0.0012, 0.0789], ["Ga", 0.7481, 0.2523, 0.0778], ["Ga", 0.4919, 0.5028, 0.0782], ["Ga", 0.7497, 0.7544, 0.0793], ["P", 0.1318, 0.3816, 0.0429], ["P", 0.3692, 0.1178, 0.0389], ["P", 0.1241, 0.8676, 0.0353], ["P", 0.3651, 0.6178, 0.0363], ["P", 0.6191, 0.3796, 0.0372], ["P", 0.8728, 0.1152, 0.0383], ["P", 0.6259, 0.8773, 0.0395], ["P", 0.8784, 0.6325, 0.0391], ["Ga", 0.0082, 0.2504, 0.0112], ["Ga", 0.2826, 0.9605, 0.997], ["Ga", 0.0127, 0.7297, 0.9916], ["Ga", 0.2064, 0.517, 0.9946], ["Ga", 0.5027, 0.2302, 0.0005], ["Ga", 0.726, 0.0123, 0.9961], ["Ga", 0.4952, 0.755, 0.0002], ["Ga", 0.7026, 0.5612, 0.0108], ["La", 0.4288, 0.1474, 0.8143], ["La", 0.001, 0.2467, 0.6537], ["O", 0.0789, 0.3143, 0.7601], ["N", 0.1554, 0.3438, 0.6234], ["O", 0.4872, 0.2117, 0.5022], ["N", 0.6881, 0.5747, 0.7175], ["O", 0.4595, 0.2706, 0.9499], ["N", 0.8631, 0.3751, 0.4201], ["O", 0.7838, 0.5638, 0.9001], ["O", 0.2845, 0.4731, 0.7146], ["N", 0.1344, 0.1329, 0.4263], ["La", 0.2434, 0.2319, 0.922], ["O", 0.729, 0.8531, 0.7613], ["La", 0.6713, 0.2671, 0.6482], ["N", 0.0858, 0.5981, 0.9665], ["N", 0.6178, 0.6504, 0.9747], ["La", 0.8722, 0.2126, 0.8441], ["O", 0.3021, 0.7132, 0.5014], ["O", 0.974, 0.0327, 0.6108], ["O", 0.0089, 0.7223, 0.6739], ["O", 0.4728, 0.317, 0.6733], ["O", 0.7877, 0.7679, 0.6138], ["La", 0.9944, 0.248, 0.4736], ["O", 0.3528, 0.5543, 0.6312], ["O", 0.0215, 0.255, 0.9596], ["La", 0.6888, 0.4444, 0.5667], ["O", 0.4433, 0.7358, 0.7821], ["La", 0.3777, 0.9265, 0.9076], ["La", 0.094, 0.9421, 0.8413], ["N", 0.6443, 0.0523, 0.6609], ["La", 0.1833, 0.0402, 0.5661], ["La", 0.9819, 0.7722, 0.5775], ["La", 0.1398, 0.5417, 0.6602], ["O", 0.0819, 0.6014, 0.5922], ["O", 0.3175, 0.859, 0.6876], ["La", 0.4412, 0.9633, 0.6437], ["O", 0.9234, 0.0335, 0.8047], ["O", 0.5569, 0.067, 0.4336], ["La", 0.6196, 0.1407, 0.9101], ["La", 0.7304, 0.918, 0.8294], ["N", 0.5448, 0.605, 0.5439], ["N", 0.3884, 0.8516, 0.9717], ["O", 0.294, 0.4321, 0.5493], ["O", 0.0506, 0.493, 0.8795], ["O", 0.388, 0.1386, 0.8826], ["O", 0.4626, 0.0712, 0.7472], ["La", 0.3215, 0.8932, 0.7536], ["O", 0.6295, 0.1397, 0.9835], ["O", 0.9624, 0.4444, 0.501], ["N", 0.9431, 0.4399, 0.6781], ["O", 0.77, 0.2976, 0.9022], ["La", 0.5024, 0.7583, 0.4711], ["N", 0.3464, 0.3389, 0.4288], ["La", 0.3578, 0.1174, 0.4581], ["Lu", 0.47, 0.7146, 0.8466], ["La", 0.8072, 0.5973, 0.661], ["La", 0.4831, 0.5321, 0.6828], ["O", 0.61, 0.8864, 0.5128], ["N", 0.4877, 0.8518, 0.5911], ["Lu", 0.6502, 0.7704, 0.564], ["La", 0.1139, 0.9124, 0.6671], ["O", 0.8876, 0.9581, 0.6932], ["O", 0.8934, 0.8175, 0.8605], ["O", 0.3592, 0.3141, 0.782], ["La", 0.9084, 0.6091, 0.8366], ["O", 0.1057, 0.8911, 0.741], ["La", 0.0824, 0.4166, 0.5603], ["N", 0.6648, 0.1316, 0.841], ["O", 0.3646, 0.1108, 0.5967], ["N", 0.6674, 0.642, 0.8241], ["N", 0.8212, 0.138, 0.4976], ["N", 0.3697, 0.8788, 0.4228], ["O", 0.1834, 0.8586, 0.6014], ["O", 0.289, 0.9953, 0.5083], ["O", 0.8354, 0.2077, 0.7268], ["O", 0.0575, 0.2005, 0.5383], ["La", 0.1735, 0.8496, 0.4769], ["O", 0.0316, 0.9017, 0.5238], ["La", 0.4865, 0.4865, 0.9445], ["La", 0.7386, 0.7717, 0.9215], ["O", 0.216, 0.0516, 0.9555], ["La", 0.0298, 0.1052, 0.7499], ["La", 0.9235, 0.4392, 0.9291], ["O", 0.6439, 0.4847, 0.6332], ["La", 0.6656, 0.2264, 0.4638], ["N", 0.0042, 0.5935, 0.7739], ["La", 0.3466, 0.6862, 0.5745], ["La", 0.8211, 0.9101, 0.4917], ["La", 0.9884, 0.0273, 0.9416], ["La", 0.6989, 0.0451, 0.7272], ["O", 0.5073, 0.5566, 0.4453], ["N", 0.5723, 0.8616, 0.8803], ["N", 0.447, 0.5466, 0.8832], ["La", 0.6465, 0.4553, 0.8544], ["O", 0.934, 0.8189, 0.9547], ["O", 0.7453, 0.9969, 0.5732], ["Lu", 0.7981, 0.9539, 0.6347], ["N", 0.0518, 0.1001, 0.8838], ["Lu", 0.8801, 0.1368, 0.5615], ["Lu", 0.6259, 0.6888, 0.7659], ["La", 0.2135, 0.6132, 0.9032], ["La", 0.3283, 0.2431, 0.7194], ["La", 0.3649, 0.3343, 0.607], ["O", 0.8264, 0.4052, 0.8181], ["O", 0.668, 0.4083, 0.499], ["La", 0.7997, 0.5585, 0.4769], ["O", 0.8266, 0.7067, 0.5293], ["N", 0.2727, 0.788, 0.8676], ["La", 0.9378, 0.7717, 0.7376], ["N", 0.9295, 0.9014, 0.4284], ["O", 0.5812, 0.2719, 0.5856], ["O", 0.2782, 0.4454, 0.9505], ["O", 0.7259, 0.7469, 0.4474], ["O", 0.2359, 0.0412, 0.797], ["La", 0.1969, 0.4759, 0.7761], ["La", 0.8753, 0.4179, 0.7461], ["La", 0.54, 0.0608, 0.5542], ["O", 0.8501, 0.2925, 0.5969], ["O", 0.7625, 0.9925, 0.9433], ["O", 0.1598, 0.1218, 0.6933], ["La", 0.4387, 0.4431, 0.5004]]}, "definitions": "The barrier for holes is the channel's valence edge less the insulator's, and that for electrons is the insulator's conduction edge less the channel's. By our own rule, the glass's valence edge passes over one filled level for every 20 anions, which in oxides usually puts it 0.2 to 0.7 eV under the highest, and with nitrogen can put it further. Its conduction edge passes over up to as many empty levels that are spread over fewer than ten atoms.", "run_times": ["r²SCAN and HSE06 on the channel's crystal in our DFT code (8 atoms): 15 s on 16 vCPUs (AMD EPYC).", "melt, quench and vibrations of the glass with PET-MAD, 6 runs (92 atoms): 1,698 to 2,398 s each on 4 vCPUs (AMD EPYC).", "r²SCAN relaxation of the glass in our DFT code, 6 runs (92 atoms): 297 to 1,045 s each on 16 vCPUs (AMD EPYC).", "levels of the glass in our DFT code, once with HSE06 and twice with dielectric-dependent PBE0, 6 runs (92 atoms): 598 to 1,269 s each on 16 vCPUs (AMD EPYC, Intel Xeon).", "melt and quench of the insulator on the channel with PET-MAD, 10 runs (209 atoms): 446 to 1,494 s each on 16 vCPUs (AMD EPYC, Intel Xeon).", "r²SCAN relaxation of the stack in our DFT code, 10 runs (209 atoms): 234 to 808 s each on 16 vCPUs (AMD EPYC, Intel Xeon)."]}